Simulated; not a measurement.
{"formula": "HfAs8O18", "space_group": "C2/c", "property": "point defect", "of": {"defect": "S on O's site", "site": ["O", "8f", 0.1955, 0.4354, 0.5558]}, "method": {"name": "r²SCAN supercell at one k-point, searched from several starting structures in PBEsol, relaxed in VASP, given its energies by single points in our DFT code, corrected for its size, and set against HSE06's band edges", "program": "VASP 6.6.1 for the supercells' structures, with our DFT code for their energies, our DFT code for the band edges and the permittivity, and pydefect 0.10.1 for the correction", "known_error": "This sort of defect wasn't checked systematically, but donors' levels deeper than 0.1 eV were 0.4 eV from measured ones on average, and anion vacancies' 0.6 eV, and localised holes were up to 0.8 eV too deep; formation energies were 0.5 eV off for Schottky and Frenkel pairs, nearly all in halides, and a like calculation of neutral oxygen vacancies was 0.8 eV off. All those tests but the oxygen vacancies' had VASP's energies for the supercells, and not our DFT code's. The cells weren't relaxed again in our DFT code, which would usually change the energies only slightly."}, "notes": ["The remaining notes are on the crystal's structure and ground state.", "The gap in r²SCAN is typically 20 to 30% too narrow, by our tests."], "caution": "Some of these results are doubtful; see the notes after them.", "structure": {"cell": {"a": 17.928, "b": 4.88, "c": 17.132, "beta": 98.29}, "sites": [["Hf", "4e", 0, 0.2089, 0.25], ["As", "8f", 0.0029, 0.284, 0.6007], ["As", "8f", 0.125, 0.3014, 0.4823], ["As", "8f", 0.1425, 0.2919, 0.7741], ["As", "8f", 0.1953, 0.3327, 0.1364], ["O", "8f", 0.0355, 0.0245, 0.8559], ["O", "8f", 0.0458, 0.4593, 0.1542], ["O", "8f", 0.0672, 0.1385, 0.5476], ["O", "8f", 0.0687, 0.3878, 0.9718], ["O", "8f", 0.0898, 0.4639, 0.3072], ["O", "8f", 0.0984, 0.0259, 0.7276], ["O", "8f", 0.1955, 0.4354, 0.5558], ["O", "8f", 0.2021, 0.1931, 0.8572], ["O", "8f", 0.206, 0.4108, 0.7153]], "relaxed_in": "r²SCAN", "starting_structure": "a guess, made by putting other elements into another crystal's structure, and relaxing or resizing it with learned potentials"}, "values": {"host_band_gap_eV": 5.14, "stable_charges": [4, 3, 2, 1, 0], "further_charges_may_be_stable": true, "transition_levels": [{"charges": "+4/+3", "above_valence_band_eV": 0.74, "below_conduction_band_eV": 4.4}, {"charges": "+3/+2", "above_valence_band_eV": 0.87, "below_conduction_band_eV": 4.28}, {"charges": "+2/+1", "above_valence_band_eV": 0.92, "below_conduction_band_eV": 4.23}, {"charges": "+1/0", "above_valence_band_eV": 1.09, "below_conduction_band_eV": 4.05, "kind": "hole localised at the defect"}], "formation_energy_with_fermi_level_at_valence_band_top_eV": {"+4": null, "+3": 0.48, "+2": null, "+1": 2.26, "0": 3.36}, "formation_energy_with_fermi_level_in_mid_gap_eV": 3.36, "growth_for_these_energies": {"favours_the_defect": "most", "chemical_potentials_from_elements_at_0_K_eV": {"S": -1.94, "O": -1.12}, "in_equilibrium_with": ["solid As₂O₃ from the Materials Project", "solid HfAs₂O₇ (structure by analogy)", "solid As₂SO₆ from the Materials Project"]}, "unpaired_electrons": {"+4": null, "+3": 1, "+2": null, "+1": 1, "0": 0}}, "ground_state": {"method": "r²SCAN", "program": "our DFT code", "energy_above_hull_meV_per_atom": 0, "magnetic_order": "none"}, "notes_on_the_results": {"notes": ["Charges from +4 to −2 were calculated, in a supercell of 108 atoms whose images lie 9.3 Å apart. There, at one mean-value k-point, away from Γ, VASP relaxed 27 defect structures with PBEsol, and then, with r²SCAN, the best at each charge that the defect held. A relaxation stops, often at its first step in the second functional, once it is predicted to gain under 4 meV more in the first or 8 meV in the second, and that gain is counted. One that runs out of steps may have up to 50 meV left. The size correction (after Kumagai and Oba) uses a static permittivity of 8.6 to 10.4 by axis. Of three sites it is on the one that is lowest at a charge of 0, by 0.09 and 0.24 eV in PBEsol. Its other charges were started only there, and on another site its levels may differ. Of the nine sites that O has, only three were calculated.", "Aligned by the mean electrostatic potential, HSE06's valence-band top lies 0.56 eV below r²SCAN's, and its conduction-band bottom 0.51 eV above r²SCAN's, whose gap is 4.08 eV with the supercell's settings. These values leave out spin–orbit coupling, which hardly changes the ground state's gap. Unless it is said below, a deep level stays put while those edges move, so its depth changes by that edge's shift.", "The formation energies and levels are from single points in our DFT code with r²SCAN, at the same k-point, on the structures that VASP relaxed: the perfect cell's and the defect's at charges of +4, +3, +2, +1, 0, −1 and −2, and also as the trapped hole distorts it. The elements' energies are our DFT code's too, as the chemical potentials are. The structures, the spins, the orbitals that decide which states count and the relaxation that follows a capture are VASP's. So are r²SCAN's own gap and band edges above, and the energy by which the perfect crystal traps a carrier, which therefore compares only roughly with the energies here.", "At the level (+1/0) the hole is localised on and around one As (one with 2 O and 1 S neighbours). Its energy is taken from the orbital that it empties, in the distorted cell with that orbital filled, since r²SCAN would spread it out, and moves with the valence-band top from r²SCAN to HSE06. In our tests holes that spread this far over their neighbours came out 0.2 to 0.3 eV too deep in a cell of the usual size.", "At a charge of 0, it has 2 As at 2.21 to 2.25 Å and 1 O at 2.69 Å, where O had 2 As at 1.78 Å and 1 O at 2.53 Å, and lies 0.5 Å off the site. At a charge of +2, it has 1 O at 1.69 Å, where O had 2 As at 1.78 Å (of which 2 As are now 2.33 to 3.45 Å away), and lies 1.1 Å off the site, and 2 As atoms have moved 0.7 Å off their sites. At a charge of −2, it has 2 As at 2.21 to 2.28 Å, where O had 2 As at 1.78 Å, and lies 0.5 Å off the site, and one O atom has moved 0.9 Å towards the defect's site. At a charge of +3, with one unpaired electron and 67% of the atoms' spin on one S, it has 1 O at 1.63 Å, where O had 2 As at 1.78 Å (of which 2 As are now 3.19 to 4.26 Å away), and lies 2.2 Å off the site, and one As atom has moved 1.1 Å away from the defect's site. At a charge of +4, it has 1 O at 1.58 Å, where O had 2 As at 1.78 Å (of which 2 As are now 3.56 to 3.86 Å away), and lies 1.8 Å off the site, and one As atom has moved 1.1 Å away from the defect's site. At a charge of +1 the defect has the localised hole. 32% of its orbital is on one As, with 19% on one S and 23% in all on two O nearby. The As's 2 bonds to O, of 1.82 Å, shorten by 0.07 Å, and its bond to S, of 2.21 Å, hardly changes. At one O, the angle between its two bonds closes from 137° to 128°.", "The following capture's numbers are only for information, and aren't settled, since the carrier is loosely trapped, and in GaN such a one's emission came out 0.8 eV too low. At a charge of +1 the defect can capture an electron from the conduction-band bottom, which frees 4.05 eV. The atoms then move, by 4.6 amu^½ Å in mass-weighted distance, and give 1.07 eV to phonons, so the emission peaks at 2.99 eV. Of that relaxation, 0.23 eV is the correction for the cell's size, mostly for the ions' polarisation beyond it. The motion and its forces are only those within the cell. By the forces that set off that motion, the phonons' mean energy is 61 meV, and so the Huang–Rhys factor is 17. That makes the band 0.60 eV wide at half its height in the cold, and 0.66 eV at 300 K. The two states' parabolas cross 2.1 eV up, which is the classical barrier to capture without light. Any error in HSE06's gap passes into these energies.", "At a charge of −2, but for the move of the conduction-band bottom to HSE06's, electrons are bound hardly more deeply than in the perfect crystal, if at all, and may lie on the host. So that charge isn't counted. By this method a hole also traps itself in the perfect crystal, by 0.70 eV, so no more than the rest of its depth binds it to the defect. Whether a charge more negative than 0 is stable isn't known, since that turns on an energy that this method can't give.", "These numbers aren't settled, and are only for information. With the Fermi level at the valence-band top, the formation energy came out at 7.68 eV at a charge of −1 and 10.36 eV at −2. Counted from the valence-band top, the runs put the level (0/−2) at 3.50 eV.", "O₂ is taken as no richer than at 1000 K and 1 bar, and all else is at 0 K. With the Fermi level near enough to the valence-band top its energy is below zero, so it would form until it had pushed the Fermi level back.", "The size correction reaches 2.1 eV, so the energy at a charge of +4 is less sure. By this method, the last hole at a charge of +4 is bound hardly more deeply, if at all, than one that traps itself in the perfect crystal, which gains 0.70 eV with its self-interaction avoided. So it may belong or pass to the host, and that charge may not be stable. The charges +3, +2 and +1 came out stable by no more than this method's error, so they may not all be stable. At a charge of +3 it has moved so far that it is really an interstitial beside a vacancy. An electron that might trap itself beside it wasn't sought. Only the nearest neighbours are listed, so longer bonds may be left out. HSE06 often makes so wide a gap too narrow, by a few tenths of an eV or, in the widest, by over 2 eV, so levels may lie further from one edge or both than is given, and one just inside the true gap may be missed. The edges' error also passes into the formation energies of charged states, and of those with a shallow or localised carrier.", "With two or more holes, this defect may have a lower structure than the search found, since the atoms around it can then bond or move in more ways than were tried. So the values that this is likeliest to change aren't given, and the others are for the structures that were found."]}, "run_times": {"this_property": ["Our DFT code, HSE06 single point with band energies (54 atoms, 15 k-points, bands at 5 k-points): 4.8 min on 32 vCPUs (AMD EPYC).", "Our DFT code, r²SCAN single point with band energies (54 atoms, 36 k-points, bands at 4 k-points): 12 s on 16 vCPUs (AMD EPYC).", "Our DFT code, r²SCAN DFPT Γ-point phonons, permittivity and Born charges with their ground state (54 atoms, 15 k-points, further k-points of its own for the field's response): 7.5 min on 16 vCPUs (Intel Xeon).", "pydefect, finite-size charge corrections, 43 runs: 2 to 12 s each on 4 vCPUs (AMD EPYC), summing to 3.2 min.", "Our DFT code, r²SCAN single point, 9 runs (108 atoms, 1 k-point): from 34 s (charged cell) to 4.5 min on 4 vCPUs (Intel Xeon), summing to 20 min.", "Our DFT code, r²SCAN single point with band energies (54 atoms, 36 k-points, bands at 12 k-points): 3.3 min on 4 vCPUs (Intel Xeon).", "Its runs, timed or not, include those on the perfect crystal, and any on an element, but not those behind its hull of competing phases."]}}